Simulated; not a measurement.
{"formula": "GdV(PO4)2", "space_group": "C2", "property": "effective masses", "method": {"name": "r²SCAN+U without spin–orbit coupling or phonons, as the bare bands' conductivity masses, averaged over each edge's carriers at 300 K", "program": "The DFT code and BoltzTraP2 26.3.1"}, "notes": ["A carrier's mass is the harmonic mean over directions.", "The distance to the next band is the least at one k-point, among the states within 0.1 eV of the edge.", "The masses are averaged over magnetic domains.", "Spin–orbit coupling on its heavy atoms can change the masses markedly.", "The moments are held in their order, which a real crystal may have lost at 300 K. Another order, even of nearly the same energy, can halve or double a heavy mass.", "Values are capped at 50 mₑ. A heavier mass is only rough, and the interpolation's noise can make it far too light.", "These masses can depend strongly on the U, and with the same U two codes differed by a quarter in one of our tests. Real carriers in such a crystal may hop as small polarons, which are left out.", "The remaining notes are on the crystal's structure and ground state.", "In our tests on oxides, the gap in r²SCAN with a U missed measured ones by 0.5 eV on average, and was about as often too wide as too narrow.", "r²SCAN+U can choose the wrong magnetic order, or give one to a crystal that really has none."], "caution": "Some of these results are doubtful; see the notes after them.", "values": {"electron_mass_mₑ": "over 50", "electron_masses_by_direction_mₑ": {"at 17° from the normal to the bc plane": "over 50", "along b": "over 50", "at 17° from c": "over 50"}, "electron_density_of_states_mass_mₑ": 35, "effective_density_of_conduction_states_at_300_K_per_cm3": 5.3e+21, "distance_to_the_next_conduction_band_of_its_spin_eV": 0.94, "hole_mass_mₑ": 19, "hole_masses_by_direction_mₑ": {"normal to the bc plane": 10, "along b": 22, "along c": "over 50"}, "hole_density_of_states_mass_mₑ": 14, "effective_density_of_valence_states_at_300_K_per_cm3": 1.3e+21, "distance_to_the_next_valence_band_of_its_spin_eV": 0.36}, "structure": {"cell": {"a": 7.796, "b": 5.219, "c": 7.044, "beta": 92.73}, "sites": [["Gd", "2a", 0, 0, 0], ["V", "2b", 0, 0.9511, 0.5], ["P", "4c", 0.134, 0.4455, 0.2704], ["O", "4c", 0.0047, 0.2206, 0.2905], ["O", "4c", 0.0406, 0.7072, 0.2652], ["O", "4c", 0.2118, 0.3939, 0.0776], ["O", "4c", 0.2418, 0.9378, 0.5578]], "relaxed_in": "r²SCAN+U (U = 1 eV on V)", "starting_structure": "a calculated one from the Alexandria database"}, "ground_state": {"method": "r²SCAN+U", "program": "dft", "energy_above_hull_meV_per_atom": 32, "magnetic_order": "antiferromagnetic", "kind_of_order_is_decided_in_this_method": false}, "notes_on_the_results": {"notes": ["Electrons: 380 mₑ at 17° from the normal to the bc plane, 840 along b and 1200 at 17° from c, with a harmonic mean of 650. Their density-of-states mass, with all bands and valleys, is 35.4 mₑ. At the edge's own wavevector, the next band of its spin lies 0.95 eV higher. Among the states within 0.1 eV of the edge, that vertical distance falls to about 0.94 eV.", "Holes: 9.98 mₑ normal to the bc plane, 21.8 along b and 97 along c, with a harmonic mean of 19.2. Their density-of-states mass, with all bands and valleys, is 14.1 mₑ. At the edge's own wavevector, the next band of its spin lies 0.48 eV lower. Among the states within 0.1 eV of the edge, that vertical distance falls to about 0.36 eV.", "The gap of these bands, 1.77 eV, is well under HSE06's, 3.48, but HSE06 can overstate the gaps of such compounds, so either may be the nearer.", "The magnetic cell is twice as large as the crystal's primitive cell. That folds the bands, so the next band can be the same one, brought from another wavevector.", "The remaining notes are on the crystal's structure and ground state.", "The magnetic order is undecided, since the lowest states are too close to rank with confidence.", "The gap depends on the order: in r²SCAN+U and on the same k-points, another state, with a net moment of 5.0 μB per formula unit, has a gap that is 0.05 eV narrower."], "on_the_method": {"known_error": "We have no test on magnets or on bands as narrow as its electrons' and holes', whose masses depend strongly on the functional and the U, and whose real carriers often hop as small polarons."}}, "run_times": {"this_property": ["r²SCAN+U single point with band energies, 4 runs (24 atoms, 144 k-points, spin-polarised): from 62 s (bands at 98 k-points) to 4.1 min (bands at 320 k-points) on 16 vCPUs, summing to 9.4 min.", "BoltzTraP2, band interpolation and Boltzmann transport (24 atoms, 6 bands, 212 irreducible k-points): 6 s on 4 vCPUs (Intel Xeon).", "Together these used 2.5 vCPU-hours."]}}